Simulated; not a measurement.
{"material": "amorphous Si₇₄Al₂₆ oxide", "family": "silicate, aluminate and oxynitride glasses", "design": {"Al": 26, "Mg": 0, "Sr": 0, "La": 0, "Y": 0, "Sc": 0, "Ta": 0, "Ti": 0, "nitrogen": 0}, "nominal_atomic_percent": {"Si": 25.78, "Al": 9.06, "O": 65.16}, "method": "A learned potential (a NEP fitted to r²SCAN) cooled 16 melts of about 399 atoms from 3940 K at 7 K/ps in LAMMPS. Anions were kept from pairing in the melts, and any percentage of N in the name is of the anions. The densities and neighbours are the potential's, at 300 K, over the 16 that stayed amorphous. The mean coordination counts the anions around a cation, which lie within 2.4 Å of Al and 2.1 Å of Si. The neighbours are counted in the same way. The rest are means over small cells, which the potential quenched faster. r²SCAN in the DFT code relaxed the atoms without spin, in a cell whose volume the potential had set, and HSE06 was run on the result. A gap lies between a cell's highest filled and lowest empty levels at Γ, so tail and defect states count. The formation energy is from the elements' crystals and O₂ and N₂ molecules, with no correction. The quench is many orders of magnitude faster than any real melt's, and the glass has no hydrogen or pores, so a deposited film may be denser or lighter. This composition may crystallise or unmix when it is really melted.", "check_against_measurements": {"summary": "This method's density was compared with 56 measurements on bulk silicate, aluminate and oxynitride glasses, of which 23 were new after the potential's last refit. It was 4% low on average and 11% low at worst, in the only glass with Ta, and a change between two glasses was off by 3.7% (root mean square). Only one glass had Ti, and every one with nitrogen also had Mg, Sr, Sc, Y or La. The number density is the same quantity over the known mean mass, so it has the same errors. No deposited film was compared, and nor was any gap, formation energy or coordination number.", "properties": {"density": {"bar": "met", "least_change_taken_as_resolved": "8%"}, "number density": {"bar": "met", "least_change_taken_as_resolved": "8%"}}}, "density_g_per_cm3": {"mean": 2.301, "standard_error": 0.011}, "atoms_per_nm3": {"mean": 68.909, "standard_error": 0.327}, "mean_coordination": {"mean": 4.033, "standard_error": 0.004}, "formation_energy_ev_per_atom": {"mean": -2.927, "standard_error": 0.008}, "r2scan_gap_ev": {"mean": 4.79, "standard_error": 0.23}, "hse06_gap_ev": {"mean": 5.897, "standard_error": 0.237}, "each_glass_density_g_per_cm3": [2.295, 2.344, 2.363, 2.237, 2.284, 2.313, 2.267, 2.21, 2.349, 2.313, 2.31, 2.268, 2.262, 2.353, 2.329, 2.321], "neighbours": {"Al": {"O": {"number": 4.123, "distance_angstrom": 1.796}}, "Si": {"O": {"number": 4.002, "distance_angstrom": 1.627}}}, "small_cells": {"asked": 6, "relaxed": 6, "with_hse06": 6, "whose_relaxation_ended_early": 0, "with_crystalline_order": 0}, "run_times": ["a learned potential's quench at 7 K/ps in LAMMPS, 4 melts to a run, 4 runs (399 atoms): 3,717 to 4,212 s each on 4 vCPUs (AMD EPYC).", "a learned potential's quench of 6 small cells in LAMMPS (83 atoms): 303 s on 4 vCPUs (AMD EPYC).", "r²SCAN relaxation, 6 runs (78 to 83 atoms): 21 to 56 s each on 16 vCPUs (AMD EPYC, Intel Xeon).", "r²SCAN single point, 6 runs (78 to 83 atoms): 6 to 12 s each on 16 vCPUs (AMD EPYC, Intel Xeon).", "HSE06 single point, 6 runs (78 to 83 atoms): 12 to 33 s each on 16 vCPUs (AMD EPYC, Intel Xeon)."]}